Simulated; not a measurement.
{"formula": "Li2VBr2Cl2", "space_group": "Cmmm", "property": "band gap", "method": {"name": "HSE06, without phonons or spin–orbit coupling", "program": "dft", "known_error": "In our tests on 44 magnetic insulators of 3d metals, HSE06 missed the measured gap, mostly an edge of absorption, by 0.7 eV on average, and was usually too wide."}, "notes": ["Whether the gap is direct is judged in the zone of the magnetic cell, which is twice as large as the crystal's primitive cell and folds its bands.", "Excitations within a partly filled d shell can absorb light far below this gap.", "The remaining notes are on the crystal's structure and ground state.", "r²SCAN+U can choose the wrong magnetic order, or give one to a crystal that really has none."], "structure": {"cell": {"a": 7.399, "b": 10.869, "c": 3.703}, "sites": [["Li", "4e", 0.25, 0.25, 0], ["V", "2c", 0.5, 0, 0.5], ["Br", "4g", 0.2468, 0, 0], ["Cl", "4j", 0, 0.2688, 0.5]], "relaxed_in": "r²SCAN+U (U = 1 eV on V)", "starting_structure": "a calculated one, made by putting other elements into a structure from the Materials Project or the Crystallography Open Database and relaxing it with the learned potential PET-OMat"}, "values": {"band_gap_eV": 4.32, "gap_type": "direct", "least_direct_gap_eV": 4.32, "sizes_of_the_largest_moments_within_atomic_spheres_μB": {"V": 2.51}}, "ground_state": {"method": "r²SCAN+U", "program": "dft", "energy_above_hull_meV_per_atom": 10, "band_gap_eV": 3.3, "magnetic_order": "antiferromagnetic"}, "notes_on_the_results": {"notes": ["The remaining notes are on the crystal's structure and ground state.", "The crystal's relaxation began in space group C2/m with 7 atoms in the primitive cell, and ended within 0.03 Å of the higher symmetry of space group Cmmm."]}, "run_times": {"this_property": ["HSE06 single point with band energies (14 atoms, 3×3×3 k-mesh, bands at 13 k-points, spin-polarised): 28 s on 16 vCPUs (Intel Xeon)."]}}